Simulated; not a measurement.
{"formula": "CsAuI2", "space_group": "C2/m", "property": "relaxed structure and formation energy", "method": {"name": "r²SCAN+rVV10", "program": "our DFT code"}, "notes": ["The values with spin–orbit coupling rest on a further run, with no atom moved. All the others leave it out. In our tests on six compounds, our DFT code and VASP differed by 0.01 eV per atom on average in the coupling's effect on the formation energy.", "The hull is built from a list of measured and predicted phases of these elements, in the same method. Most of those were relaxed by a learned potential and then loosely by DFT, which in a few left the potential's cell as it was.", "In our tests the cohesive energies of 22 transition metals missed by 0.4 eV per atom on average, and a compound carries its elements' errors in proportion.", "The formation energy is relative to bcc Cs, fcc Au and solid I₂.", "In our tests on compounds of Rh, Ir, Pd, Pt or Au with oxygen or a halogen, the gap in r²SCAN+rVV10 was typically 30 to 50% narrower than HSE06's, which may itself be too wide.", "With spin–orbit coupling a gap in r²SCAN+rVV10 is usually too narrow, so it needn't be nearer the real one than the gap without."], "caution": "Some of these results are doubtful; see the notes after them.", "values": {"formation_energy_eV_per_atom": -0.865, "energy_above_hull_meV_per_atom": 97, "cohesive_energy_eV_per_atom": 2.74, "band_gap_eV": 3.11, "gap_is_direct": false, "least_direct_gap_eV": 3.44, "density_g_per_cm3": 5.8, "volume_Å3_per_atom": 41.74, "magnetic_order": "none", "formation_energy_with_spin_orbit_eV_per_atom": -0.836, "band_gap_with_spin_orbit_eV": 2.92, "least_direct_gap_with_spin_orbit_eV": 3.2, "dimensions_of_bonding": 3, "is_polar": false, "nearest_neighbours_Å": {"Au–I": 2.57, "Cs–Au": 3.9}, "neighbours": {"Cs": "2 Au at 3.90 Å and 8 I (4 at 3.91, 2 at 3.92 and 2 at 4.04 Å) [CsI₈ cube]", "Au": "2 I at 2.57 Å (180° apart) and 2 Cs at 3.90 Å", "I": "1 Au at 2.57 Å and 4 Cs (2 at 3.91, 1 at 3.92 and 1 at 4.04 Å)"}, "lowest_mixture_of_other_formulas": [{"formula": "CsAuI3", "space_group": "I4/mmm", "share_of_atoms": 0.625, "formation_energy_eV_per_atom": -0.82, "structure_is_from": "the Materials Project"}, {"formula": "CsI", "space_group": "Pm-3m", "share_of_atoms": 0.25, "formation_energy_eV_per_atom": -1.802, "structure_is_from": "the Materials Project"}, {"formula": "Au", "share_of_atoms": 0.125}], "energy_above_that_mixture_meV_per_atom": 97}, "structure": {"cell": {"a": 6.845, "b": 6.68, "c": 7.795, "beta": 110.47}, "sites": [["Cs", "2a", 0, 0, 0], ["Au", "2c", 0, 0, 0.5], ["I", "4i", 0.3789, 0, 0.7221]], "relaxed_in": "r²SCAN+rVV10", "before_relaxation": {"source": "a calculated one from the Alexandria database", "space_group": "C2/m", "cell": {"a": 10.401, "b": 6.917, "c": 7.877, "beta": 121.91}, "sites": [["Cs", "2a", 0, 0, 0], ["Au", "2c", 0, 0, 0.5], ["I", "4i", 0.2799, 0, 0.7888]]}}, "notes_on_the_results": {"notes": ["DFT reaches this structure both by itself and after a learned potential has taken the relaxation's first steps. No distortion of lower symmetry was looked for, except any that an order of spins or orbitals brings, so the crystal may be unstable against one.", "The crystal's relaxation moved far from the starting structure.", "Another structure of this formula, one from Alexandria in space group P3_121, lies 8 meV per atom below the crystal. That structure has a formation energy of −0.873 eV per atom and 46.9 Å³ per atom, and is listed with 12 atoms in its primitive cell. On its own mesh of k-points, that structure's gap is 3.2 eV in r²SCAN+rVV10.", "No moments survive from a start with parallel spins.", "The band gap is indirect, from the zone-boundary point k = (0.5, 0.5, −0.5) to the zone-boundary point k = (0, 1, 0). The least direct gap lies at the zone-boundary point k = (0.5, 0.5, 0). Here k is in the reciprocal axes of the conventional cell."], "on_the_method": {"known_error": "On compounds with a large volume per atom in our tests, it missed measured formation enthalpies by 0.06 eV per atom and volumes by 1.7% on average. Its competing phases and elements may have used any of our builds. Put on one zero, their energies agreed within 0.13 meV per atom in nine of ten, but about one magnetic run in fifty ended in another state."}}, "run_times": {"relaxation_and_ground_state": ["The learned potential PET-MAD, first guess at the structure, which DFT may not use (4 atoms): 16 s on 4 vCPUs (AMD EPYC).", "Our DFT code, r²SCAN+rVV10 single point, 3 runs (4 atoms): from 5 s (36 k-points) to 14 s (48 k-points, spin-polarised) on 4 vCPUs (Intel Xeon), summing to 30 s.", "Our DFT code, r²SCAN+rVV10 relaxation, 4 runs (4 atoms): from 6 s (36 k-points, 2 steps) to 24 s (48 k-points, 10 steps) on 4 vCPUs, summing to 57 s.", "Our DFT code, r²SCAN+rVV10 relaxation (4 atoms, 243 k-points, 2 steps): 5 s on 16 vCPUs (Intel Xeon).", "Our DFT code, r²SCAN+rVV10 single point with band energies, 2 runs (4 atoms, 60 k-points): 16 s (bands at 55 k-points) and 18 s (bands at 128 k-points) on 4 vCPUs (Intel Xeon).", "Our DFT code, r²SCAN+rVV10+SOC single point with band energies (4 atoms, 36 k-points, bands at 10 k-points): 9 s on 4 vCPUs (Intel Xeon).", "Our DFT code, r²SCAN+rVV10+SOC single point with band energies (4 atoms, 36 k-points, with a search for the band edges over many further k-points): 7 s on 16 vCPUs (Intel Xeon).", "Together these used 13 vCPU-minutes."]}}